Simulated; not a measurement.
{"step": "SiH4* + F* → SiH3* + HF*", "face": "C54-TiSi₂(131)", "about": "Part of a network of reactions for the thermal atomic layer deposition of TiSi2 on itself. The slab was cut from the crystal at rev-vdW-DF2's lattice (a = 4.805, b = 8.267, c = 8.541 Å), and is 7.5 Å thick, with its lowest 50% of atoms held and Si and Ti outermost. In rev-vdW-DF2 its surface energy is 10% above that of the lowest face that was tried, (111), at chemical potentials midway between those of the film's equilibria with its two neighbouring solids. In rev-vdW-DF2's tests of this slab with Cl, CO and an adatom, a finer k-mesh than the energies' moved an energy of adsorption by up to 0.01 eV (0.8%), a wider cell (where the site was the same) by 0.008 eV (0.5%), and more held layers by 0.01 eV (0.7%), where the percentages are of those energies' mean size. By rev-vdW-DF2's static energies this ending would take up more Si even at the film's Si-poor limit, so a lone fragment here binds to a face that would probably be partly covered. The film is taken to be this form of the crystal, though it may grow in another, or be amorphous.", "method": "Plane-wave PAW DFT in our DFT code. rev-vdW-DF2 made the structures and vibrations, from starts that learned potentials proposed, and r²SCAN+rVV10, optB88-vdW and RPBE are single points on those structures. optB88-vdW is close kin to rev-vdW-DF2, so their agreement shows little, and RPBE has no dispersion, so it binds large fragments too weakly. A star marks what is adsorbed. Each fragment is alone in its cell on a clean face, where a film that grows is crowded and rough. Energies are electronic, with no zero-point energy unless they say so. The slab is Ti24Si48, with its lowest 36 atoms held, in a cell of 1.11 nm² by 25 Å, with a dipole correction. Its k-mesh is 2×2 shifted for structures and 3×3 shifted for energies, which are extrapolated from a Gaussian smearing of 0.2 eV. Each energy had a search for lower electronic states. rev-vdW-DF2's also tested for a magnet, and the other methods have spin only where it found one. Wavenumbers are with the slab held still, so by the reduced mass the stretch of a bond to one of its atoms is too low, by up to about half where that atom is much the lighter. Reactants and products are each at their lowest found, and apart, from runs that aren't among those timed here. For a metal complex that any cycle doses, a whole silane, H2, O2, O3 and N2O, that is only among the forms in which it lands from the gas. Atoms count as bonded within 1.22 times the sum of their covalent radii plus 0.1 Å, and hollows of different stacking aren't told apart.", "search": "The learned potential PET-MAD began 18 scans and 40 guesses with the bonds half made, and refined the lowest, which it also tried at 24 other places. Another learned potential climbed from 32 copies of the lowest tops. DFT tried 2 of the lowest paths, and a lower one may exist. Moves between sites and conformers are taken to be faster than the step. One calculator jumped between all these structures, which is the likely cause of any warning on its trajectory's energy.", "known_errors": ["Against 15 barriers of small molecules on Ru, Rh, Ir and NiAl, derived from measurements (three are those of functionals that match molecular beams, one of them RPBE), the mean absolute error was 0.41 eV (46% of the mean size) in rev-vdW-DF2, 0.50 (55%) in r²SCAN+rVV10, 0.35 (39%) in optB88-vdW and 0.16 (18%) in RPBE. On average rev-vdW-DF2 put the 7 from the gas 0.56 eV (77%) too low, the 5 splittings on the surface 0.29 eV (31%) too low and the 3 recombinations 0.28 eV (22%) too high. In rev-vdW-DF2, 29 differences between them of over 0.2 eV (0.87 on average) were 58% off, and 86% had the right sign. So rev-vdW-DF2 missed our pass mark (0.2 eV and 25%, with differences under 50% off and 85% right in sign). RPBE met it. Trends between faces are barely tested. No measured case had a halogen, a precursor or a large ligand, or was on Mo or a silicide.", "A random 162 steps were searched again on PET-MAD alone, about three times as hard and from another seed. In rev-vdW-DF2 its top was over 0.1 eV lower (about 14% of a typical barrier) in 24, and that much higher in 11. Only 10 of the lower ones were converged saddles that lead to the products, and those were at most 0.5 eV lower.", "As a test of the program alone, VASP made r²SCAN+rVV10 single points on the same structures for 1099 steps of smaller fragments without spin. Its barriers differed from our DFT code's by a mean 0.004 eV (0.6% of their mean size), and by at most 0.03."], "outcome": "The top is a saddle that was converged on DFT's forces, with a negative curvature along its mode. DFT relaxations from its two sides gave the structures before and after it. Those could stop at 0.05 eV/Å, so either may be a shelf and no true minimum.", "top_above_the_reactants_eV": {"rev-vdW-DF2": 1.87, "r²SCAN+rVV10": 1.93, "optB88-vdW": 2.0, "RPBE": 1.87, "range": "0.13 eV, 7% of their mean size (0.13 eV without RPBE)"}, "reaction_energy_eV": {"rev-vdW-DF2": 0.86, "r²SCAN+rVV10": 0.77, "optB88-vdW": 0.99, "RPBE": 0.8, "range": "0.22 eV, 26% of their mean size (0.22 eV without RPBE)", "signs": "agree"}, "rates": {"about": "By transition-state theory, at kT/h over the highest in free energy of the top and the two sides, with no tunnelling, diffusion or count of equivalent paths. Where two fragments meet, a constant is per site, and is to be multiplied by both coverages. The adsorbate's atoms vibrate harmonically on a rigid slab, with imaginary modes and those under 50 cm⁻¹ raised to that, which understates the entropy of what is loosely bound.", "°C": [200, 300, 400], "forward": {"rev-vdW-DF2_zero_point_change_to_the_top_eV": -0.06, "rev-vdW-DF2_prefactor_over_the_top_at_300_°C_per_s": "5.1e+12", "log10_rate_constant_per_s": {"rev-vdW-DF2": [-6.5, -3.1, -0.7], "r²SCAN+rVV10": [-7.3, -3.7, -1.2], "optB88-vdW": [-8.0, -4.3, -1.8], "RPBE": [-6.6, -3.2, -0.8], "range": [1.5, 1.2, 1.1], "range_without_RPBE": [1.5, 1.2, 1.1]}}, "backward": {"rev-vdW-DF2_zero_point_change_to_the_top_eV": -0.03, "rev-vdW-DF2_prefactor_over_the_top_at_300_°C_per_s": "1.1e+13", "log10_rate_constant_per_s": {"rev-vdW-DF2": [2.6, 4.4, 5.8], "r²SCAN+rVV10": [0.9, 3.1, 4.6], "optB88-vdW": [2.5, 4.4, 5.7], "RPBE": [1.9, 3.9, 5.2], "range": [1.7, 1.3, 1.2], "range_without_RPBE": [1.7, 1.3, 1.2]}}}, "in_rev-vdW-DF2": {"apart": {"SiH4*": "Si to 2 Ti; H to 1 Ti (×2)", "F*": "F to 1 Ti", "HF*": "F to 1 Ti", "SiH3*": "Si to 3 Si and 2 Ti; H to 1 Ti (×2)"}, "along_the_path": {"before": {"eV_against_the_top_on_the_structures_mesh": -1.83, "parting_Si1–H2_Å": 1.5, "forming_H2–F6_Å": 3.06, "bonded": "Si to 2 Ti; H to 1 Ti (×2); F to 1 Ti"}, "top": {"eV_against_the_top_on_the_structures_mesh": 0.0, "parting_Si1–H2_Å": 2.18, "forming_H2–F6_Å": 1.03, "bonded": "Si to 2 Si and 2 Ti; H to 1 Ti (×2); F to 1 Ti"}, "after": {"eV_against_the_top_on_the_structures_mesh": -0.25, "parting_Si1–H2_Å": 2.6, "forming_H2–F6_Å": 0.97, "bonded": "Si to 2 Si and 2 Ti; H to 1 Ti (×2); F to 1 Ti"}}, "at_the_top": {"bonds_to_the_slab_Å": {"Si1–Ti(s)": [2.63, 2.71], "Si1–Si(s)": [2.64, 2.76], "H4–Ti(s)": [1.92], "H5–Ti(s)": [1.88], "F6–Ti(s)": [2.12]}, "own_bonds_Å": {"Si1–H3": 1.51, "Si1–H4": 1.64, "Si1–H5": 1.63, "H2–F6": 1.03}, "bader_charge_e": -0.76, "bader_charges_e": {"Si1": 1.27, "H2": 0.54, "H3": -0.6, "H4": -0.66, "H5": -0.6, "F6": -0.72}, "work_function_eV": {"clean": 4.38, "with_it": 4.62}, "d_band_centre_of_the_bonded_atoms_when_clean_eV": 1.04, "largest_move_of_a_slab_atom_Å": 0.19, "wavenumbers_cm-1": "188i 78 124 162 193 272 387 481 497 572 607 747 1258 1282 1341 1405 2019 2034", "structure_Å": "Si1 0.00 0.00 1.63; H2 -2.12 -0.34 1.96; H3 0.18 -0.30 3.10; H4 0.40 1.58 1.84; H5 1.44 -0.69 1.28; F6 -3.13 -0.54 2.06; Si(s) -1.36 0.29 -0.61; Ti(s) 1.19 -0.75 -0.59; Ti(s) 0.24 2.17 0.02; Si(s) -1.00 -2.02 0.05; Ti(s) -3.47 -0.98 0.02"}}, "run_times": ["a search for a fragment's poses with the learned potential PET-MAD (77 atoms): 301 s on 16 vCPUs (AMD EPYC).", "a search for a step's saddles with the learned potential PET-MAD (78 atoms): 1,139 s on 16 vCPUs (Intel Xeon).", "rev-vdW-DF2 search for a saddle and its ends in our DFT code, with the learned potential PET-MAD choosing the steps, 2 runs (78 atoms): 289 to 2,883 s each on 16 vCPUs (AMD EPYC, Intel Xeon).", "rev-vdW-DF2 relaxation of a slab in our DFT code (72 atoms): 31 s on 16 vCPUs (AMD EPYC).", "rev-vdW-DF2 single point on a slab in our DFT code, with a search for lower electronic states, 3 runs (72 to 78 atoms): 14 to 441 s each on 16 vCPUs (AMD EPYC, Intel Xeon).", "r²SCAN+rVV10 single point on a slab in our DFT code, with a search for lower electronic states, 2 runs (72 to 78 atoms): 79 to 104 s each on 16 vCPUs (AMD EPYC).", "optB88-vdW single point on a slab in our DFT code, with a search for lower electronic states, 2 runs (72 to 78 atoms): 31 to 85 s each on 16 vCPUs (AMD EPYC, Intel Xeon).", "RPBE single point on a slab in our DFT code, with a search for lower electronic states, 2 runs (72 to 78 atoms): 40 to 51 s each on 16 vCPUs (Intel Xeon).", "searches for saddles and their ends with a learned potential, and not DFT (78 atoms): 19 s on one shared H100.", "rev-vdW-DF2 force constants of an adsorbate by finite differences in our DFT code (78 atoms): 348 s on 16 vCPUs (AMD EPYC)."]}